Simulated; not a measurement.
{"formula": "V5Al2C3", "space_group": "R-3m", "property": "shifts of the vibrations at Γ with pressure", "method": {"name": "harmonic modes at Γ, from force constants by perturbation theory in r²SCAN, in cells with 2% less and more volume, with the shape and atoms relaxed", "program": "The DFT code, with our own scripts for the modes and their slopes", "known_error": "In our only test on a metal, Sb, the slope was nearly twice the measured one, while in 14 insulators without moments, half of 62 measured slopes, all under 10 cm⁻¹ per GPa, were met within 0.4."}, "notes": ["A Grüneisen parameter is −d ln ν/d ln V, and a slope is that times the frequency over the bulk modulus, both at zero pressure and 0 K.", "In our tests, two codes' Grüneisen parameters differed by up to 0.15 for lines above 170 cm⁻¹, and mostly by up to 0.4 for those from 90 to 150, and none under 90 was compared. For a line near 90 cm⁻¹ that pressure softens fast, they were −5.9 and −4.4.", "In our tests on 20 non-magnetic metals in r²SCAN, 1.5 times the k-points along each axis changed the highest line's Grüneisen parameter by 3% or less in 18, and by 10 and 14% in the other two.", "The k-points can move a metal's low modes far: in our tests a denser mesh raised one by half in one metal, and made a large imaginary one real in another."], "caution": "Some of these results are doubtful; see the notes after them.", "values": {"highest_mode_slope_cm-1_per_GPa": 3.7, "highest_mode_gruneisen_parameter": 1.04, "least_gruneisen_parameter_of_modes_from_50_cm-1": 1.0, "modes": [{"frequency_cm-1": 98, "symmetry": "Eu", "allowed_in": "infrared", "gruneisen_parameter": 1.7, "slope_cm-1_per_GPa": 0.8, "kinetic_energy_and_motion": "V 87%"}, {"frequency_cm-1": 143, "symmetry": "Eg", "allowed_in": "Raman", "gruneisen_parameter": 1.3, "slope_cm-1_per_GPa": 0.9, "kinetic_energy_and_motion": "Al 57%, V 40%"}, {"frequency_cm-1": 146, "symmetry": "A2u", "allowed_in": "infrared", "gruneisen_parameter": 2.0, "slope_cm-1_per_GPa": 1.5, "kinetic_energy_and_motion": "V 88%"}, {"frequency_cm-1": 191, "symmetry": "Eu", "allowed_in": "infrared", "gruneisen_parameter": 1.83, "slope_cm-1_per_GPa": 1.8, "kinetic_energy_and_motion": "Al 80%, V 18%"}, {"frequency_cm-1": 204, "symmetry": "Eg", "allowed_in": "Raman", "gruneisen_parameter": 1.62, "slope_cm-1_per_GPa": 1.6, "kinetic_energy_and_motion": "V 62%, Al 35%"}, {"frequency_cm-1": 226, "symmetry": "A1g", "allowed_in": "Raman", "gruneisen_parameter": 1.15, "slope_cm-1_per_GPa": 1.3, "kinetic_energy_and_motion": "V 58%, Al 40%"}, {"frequency_cm-1": 255, "symmetry": "Eg", "allowed_in": "Raman", "gruneisen_parameter": 1.3, "slope_cm-1_per_GPa": 1.7, "kinetic_energy_and_motion": "V 92%"}, {"frequency_cm-1": 259, "symmetry": "Eu", "allowed_in": "infrared", "gruneisen_parameter": 1.27, "slope_cm-1_per_GPa": 1.6, "kinetic_energy_and_motion": "V 97%"}, {"frequency_cm-1": 326, "symmetry": "A1g", "allowed_in": "Raman", "gruneisen_parameter": 1.48, "slope_cm-1_per_GPa": 2.4, "kinetic_energy_and_motion": "V 77%, Al 22%"}, {"frequency_cm-1": 334, "symmetry": "A2u", "allowed_in": "infrared", "gruneisen_parameter": 1.93, "slope_cm-1_per_GPa": 3.2, "kinetic_energy_and_motion": "Al 63%, V 36%"}, {"frequency_cm-1": 383, "symmetry": "A1g", "allowed_in": "Raman", "gruneisen_parameter": 1.78, "slope_cm-1_per_GPa": 3.4, "kinetic_energy_and_motion": "V 61%, Al 39%"}, {"frequency_cm-1": 391, "symmetry": "A2u", "allowed_in": "infrared", "gruneisen_parameter": 1.41, "slope_cm-1_per_GPa": 2.8, "kinetic_energy_and_motion": "V 80%, Al 20%"}, {"frequency_cm-1": 612, "symmetry": "A2u", "allowed_in": "infrared", "gruneisen_parameter": 1.33, "slope_cm-1_per_GPa": 4.1, "kinetic_energy_and_motion": "C 87%; stretches V–C"}, {"frequency_cm-1": 650, "symmetry": "Eu", "allowed_in": "infrared", "gruneisen_parameter": 1.05, "slope_cm-1_per_GPa": 3.4, "kinetic_energy_and_motion": "C 86%; stretches V–C"}, {"frequency_cm-1": 658, "symmetry": "A2u", "allowed_in": "infrared", "gruneisen_parameter": 1.09, "slope_cm-1_per_GPa": 3.6, "kinetic_energy_and_motion": "C 90%; stretches V–C"}, {"frequency_cm-1": 663, "symmetry": "Eg", "allowed_in": "Raman", "gruneisen_parameter": 1.0, "slope_cm-1_per_GPa": 3.3, "kinetic_energy_and_motion": "C 94%; stretches V–C"}, {"frequency_cm-1": 693, "symmetry": "Eu", "allowed_in": "infrared", "gruneisen_parameter": 1.0, "slope_cm-1_per_GPa": 3.5, "kinetic_energy_and_motion": "C 90%; stretches V–C"}, {"frequency_cm-1": 708, "symmetry": "A1g", "allowed_in": "Raman", "gruneisen_parameter": 1.04, "slope_cm-1_per_GPa": 3.7, "kinetic_energy_and_motion": "C 95%; stretches V–C"}], "bulk_modulus_GPa": 200, "percent_change_of_axes_for_1_percent_of_volume": {"a": 0.34, "c": 0.33}}, "structure": {"cell": {"a": 2.899, "c": 46.419}, "sites": [["V", "3a", 0, 0, 0], ["V", "6c", 0, 0, 0.1907], ["V", "6c", 0, 0, 0.2836], ["Al", "6c", 0, 0, 0.0962], ["C", "3b", 0, 0, 0.5], ["C", "6c", 0, 0, 0.3599]], "relaxed_in": "r²SCAN", "starting_structure": "a calculated one, made by putting other elements into a structure from the Materials Project or the Crystallography Open Database and relaxing it with the learned potential PET-OMat"}, "ground_state": {"method": "r²SCAN", "program": "dft", "energy_above_hull_meV_per_atom": 3, "magnetic_order": "none"}, "notes_on_the_results": {"notes": ["If it's really a metal, free electrons largely hide the infrared lines.", "A separate calculation of its harmonic spectrum, by frozen waves, found no imaginary mode at its own wavevectors."]}, "run_times": {"this_property": ["r²SCAN relaxation in a fixed cell, 5 runs (10 atoms, 968 k-points): from 5 s (1 step) to 22 s (4 steps) on 16 vCPUs, summing to 60 s.", "r²SCAN DFPT Γ-point phonons with their ground state, 3 runs (10 atoms, 968 k-points): 34 to 51 min each on 16 vCPUs (Intel Xeon), summing to 2.0 h.", "Together these used 32 vCPU-hours."]}}